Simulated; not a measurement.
{"conductor": "NiSi (MnP type)", "space_group": "Pnma", "grain_boundary": "asymmetric 104° boundary (2 -3 5)/(-1 0 -1)", "guest": "O", "series": ["One O atom in each repeat of the asymmetric 104° boundary (2 -3 5)/(-1 0 -1) of NiSi (MnP type)"], "method_of_the_energies": "Plane-wave PAW DFT in our DFT code, at 0 K, without vibrations or spin–orbit coupling. The periodic cell has 322 atoms, and two boundaries about 15 Å apart, which an inversion makes alike. r²SCAN relaxed its atoms (to 0.015 eV/Å, on a coarser mesh, and without the program's test for saddles) and its third vector. The energies are single points on a mesh of 16 k-points in the whole zone, in a single layer along the normal, with a Gaussian smearing of 0.15 eV extrapolated to none, and with the search for lower electronic states on. Those in PBEsol and RPBE are on r²SCAN's structures, scaled evenly to each method's own bulk volume. The plane waves fade out smoothly around 540 eV in r²SCAN, 510 eV in PBEsol and 510 eV in RPBE. The segregation energy is the cost of moving the guest to the boundary from the perfect crystal, so a negative one favours the boundary. In the perfect crystal the guest is taken as an added atom, and has the lowest of 4 forms that r²SCAN relaxed, in holes that a learned potential proposed, or from starts based on forms that our separate searches had found in other cells. That cell is fixed, and has 144 sites and 74 k-points. Any of the host's formula units that are gained or lost count at the bulk's energy. The clean boundary has the same cutoffs and k-points.", "method_of_the_resistance": "Landauer transmission at zero bias between two semi-infinite perfect crystals, from plane-wave PAW DFT in our DFT code, in r²SCAN, PBEsol and LAK (the meta-GGA of Lebeda, Aschebrock and Kümmel), all on one structure. The junction's potential comes from a slab of 482 atoms, with about 15 Å or more of each crystal, k-points that span 38 Å or more, a Gaussian smearing of 0.1 eV and no search for lower electronic states. Each crystal's potential comes from a bulk run of its own. The plane waves fade out smoothly around 540 eV in r²SCAN, 510 eV in PBEsol and 570 eV in LAK. The conductance per area, G, is averaged over the electrons' energies at 300 K, with the atoms at rest, and is summed over 38 inequivalent k-points in r²SCAN, on a fixed mesh of 12×6. With G₁ and G₂ the perfect crystals' ballistic conductances, the specific resistance is 1/G − (1/G₁ + 1/G₂)/2, a formula that takes the arriving electrons' directions to be randomised. 1 fΩ m² is 10⁻¹⁵ Ω m². The junction is one boundary of the periodic cell, cut midway to the next on each side, and not relaxed again. The program's second, refined self-consistent run was left out.", "structure_found_by": "The clean boundary is the lowest that r²SCAN relaxed after a search on learned potentials. The learned potential PET-MAD relaxed one O atom in each of 259 of the boundary's holes, which gave 156 unlike sites that lie within 4 Å of its plane and beside a disturbed atom. This series takes that potential's three lowest, and others spread evenly over its ranks. This one was number 1 from the lowest, and r²SCAN relaxed it, with no annealing. The guests repeat with the cell.", "tests": "For three lone O and C atoms at such boundaries in Ru and Cu, finer meshes at the boundary changed the segregation energy by at most 0.025 eV (2.5%). A finer sum over k-points, with 15 Å of each crystal in place of 11, changed the added resistance by at most 3% of itself. Thicker grains weren't tested with a guest. Without one, grains about 1.7 times as thick changed the resistance by 7% in MoSi2, by 4% in Cu and by under 2% in seven other conductors. On 15 ordered grain boundaries in 11 conductors, 25 Å of each crystal in the slab changed the resistance by at most 0.5%. As a second code, SIESTA with TBtrans repeated 21 of our smaller general boundaries and faults in PBEsol, on the same structures and by the same formula. Of those, 9 had guests, and all were drawn at random. Our DFT code's whole resistance differed from SIESTA's by a median 0.9%, and by at most 19%.", "lab_check": "We found no usable measurement of what a known amount of an impurity adds to a boundary's resistance. On elemental metals' clean boundaries this method missed its lab check, as in earlier studies, since real polycrystals resisted up to several times as much. These energies haven't been compared with measurements.", "geometry": {"chosen": "At random, from the boundaries with unlike planes on the two sides that fit a small periodic cell, are turned by over 15° and lie over 10° from a symmetric one. It stands for a general boundary, but isn't a draw from a real film's.", "lower grain": {"plane": "(2 -3 5)", "along_x": "[1 -1 -1]"}, "upper grain": {"plane": "(-1 0 -1)", "along_x": "[1 -1 -1]"}, "disorientation_deg": 104, "that_smallest_equivalent_rotation's_axis_from_the_boundary's_normal_deg": 90, "largest_strain_of_either_grain_in_the_plane_percent": 0.02, "r²SCAN_lattice_constants_A": [5.111, 3.345, 5.569]}, "doubts": ["Some of these results are doubtful; see the notes after them."], "guests_per_nm2": 0.79, "segregation_energy_eV": {"r²SCAN": -2.84, "PBEsol": -2.82, "RPBE": -2.61}, "resistance": {"r²SCAN": {"specific_resistance_fOhm_m2": 1.95, "conductance_per_fOhm_m2": 0.2766, "perfect_crystal's_ballistic_conductance_per_fOhm_m2": {"lower grain": 0.578, "upper grain": 0.624}, "percent_of_channels_reflected": {"lower grain": 52.1, "upper grain": 55.7}, "percent_that_must_reflect_for_want_of_a_channel_at_the_same_wavevector_of_this_cell": {"lower grain": 2.0, "upper grain": 9.0}, "change_in_the_resistance_on_every_other_k_point_percent": -2.1}, "PBEsol": {"specific_resistance_fOhm_m2": 1.87, "conductance_per_fOhm_m2": 0.284, "perfect_crystal's_ballistic_conductance_per_fOhm_m2": {"lower grain": 0.584, "upper grain": 0.632}, "percent_of_channels_reflected": {"lower grain": 51.4, "upper grain": 55.1}, "percent_that_must_reflect_for_want_of_a_channel_at_the_same_wavevector_of_this_cell": {"lower grain": 2.0, "upper grain": 10.0}, "change_in_the_resistance_on_every_other_k_point_percent": -0.9}, "LAK": {"specific_resistance_fOhm_m2": 2.01, "conductance_per_fOhm_m2": 0.271, "perfect_crystal's_ballistic_conductance_per_fOhm_m2": {"lower grain": 0.574, "upper grain": 0.617}, "percent_of_channels_reflected": {"lower grain": 52.8, "upper grain": 56.1}, "percent_that_must_reflect_for_want_of_a_channel_at_the_same_wavevector_of_this_cell": {"lower grain": 2.0, "upper grain": 9.0}, "change_in_the_resistance_on_every_other_k_point_percent": -2.0}}, "its_range_across_methods_as_percent_of_their_mean": 7.0, "resistivity_that_one_such_boundary_across_a_line_every_10_nm_would_add_uOhm_cm": {"r²SCAN": 19.5, "PBEsol": 18.7, "LAK": 20.1}, "the_clean_boundary": {"r²SCAN_energy_J_m2": 0.93, "specific_resistance_fOhm_m2": {"r²SCAN": 1.94, "PBEsol": 1.85, "LAK": 2.01}}, "added_resistance": {"fOhm_m2": {"r²SCAN": 0.01, "PBEsol": 0.02, "LAK": 0.0}, "as_percent_of_the_clean": {"r²SCAN": 0.6, "PBEsol": 1.3, "LAK": 0.0}, "agreement": "It's within our margin of 1.5% in every method.", "fOhm_m2_on_every_other_k_point": {"r²SCAN": 0.0, "PBEsol": 0.01, "LAK": -0.02}}, "the_boundary": {"about": "In r²SCAN, against the perfect crystal with as many atoms. An atom is disturbed if its dozen or so nearest neighbours lie, as a root mean square, over 0.23 Å from their places on either side, where one of the wrong element counts as missing. Those counts, the distances and the holes are of the host's atoms alone. A guest's neighbours reach to 1.25 times its shortest bond to another element, allowing for the atoms' sizes.", "guests": [{"height_over_the_boundary's_plane_A": -0.2, "neighbours_A": [["Si", 1.73], ["Si", 1.77], ["Si", 1.82]], "Voronoi_volume_A3": 11.8, "Bader_charge_e": -1.78}], "the_guest_in_the_bulk": {"sort": "an added atom, 1.2 Å from a site of Ni, which leaves 1 Ni over 1 Å from any site", "neighbours_A": [["Si", 1.73], ["Si", 1.81], ["Si", 1.81]], "Voronoi_volume_A3": 10.6, "Bader_charge_e": -1.76}, "farthest_that_a_host_atom_moved_A": 0.6, "with_the_guests": {"repeat's_area_A2": 126.4, "excess_volume_A3_per_A2": 0.23, "disturbed_atoms_per_nm2": 49.0, "thickness_of_their_layer_A": 7.3, "change_in_pairs_within_2.52_A_per_nm2": {"Si–Si": 0.8, "Si–Ni": -16.6, "Ni–Ni": 8.7}, "shortest_distances_A": {"Si–Si": {"here": 2.36, "in_the_bulk": 2.65}, "Si–Ni": {"here": 2.19, "in_the_bulk": 2.26}, "Ni–Ni": {"here": 2.41, "in_the_bulk": 2.64}}, "roomiest_hole's_distance_to_its_atoms_A": {"here": 2.23, "in_the_bulk": 1.93}}, "clean": {"repeat's_area_A2": 126.4, "excess_volume_A3_per_A2": 0.2, "disturbed_atoms_per_nm2": 48.3, "thickness_of_their_layer_A": 6.7, "change_in_pairs_within_2.52_A_per_nm2": {"Si–Si": 1.6, "Si–Ni": -14.2, "Ni–Ni": 7.9}, "shortest_distances_A": {"Si–Si": {"here": 2.36, "in_the_bulk": 2.65}, "Si–Ni": {"here": 2.2, "in_the_bulk": 2.26}, "Ni–Ni": {"here": 2.42, "in_the_bulk": 2.64}}, "roomiest_hole's_distance_to_its_atoms_A": {"here": 2.14, "in_the_bulk": 1.93}}}, "structure": {"repeat_in_the_plane_A": [[8.2657, 0.0, 0.0], [-1.4951, 15.2944, 0.0]], "lower_crystal": {"fills_the_heights_below_A": -0.118, "vectors_A": [[8.2657, 0.0, 0.0], [-1.4951, 15.2944, 0.0], [-1.8056, -5.7854, 0.753]], "atoms_A": [["Ni", 1.234, 1.689, 2.041], ["Ni", 3.964, 3.693, -0.242], ["Ni", 5.085, 5.758, 0.972], ["Ni", 2.355, 3.754, 3.254], ["Si", 4.046, 1.32, 0.018], ["Si", 1.943, 3.712, 0.986], ["Si", 2.272, 6.127, 2.994], ["Si", 4.376, 3.735, 2.026]]}, "atoms_between_A": [["Si", 3.982, 1.338, -0.051], ["Si", 2.789, 13.957, 0.051], ["Si", 3.815, 9.484, 0.311], ["Ni", 6.959, 11.556, 0.356], ["Ni", 2.879, 11.593, 0.391], ["Si", 1.226, -0.014, 0.493], ["Ni", 0.717, 13.196, 0.653], ["Ni", 4.893, 13.263, 0.674], ["Si", 0.902, 8.213, 0.808], ["Si", 1.87, 3.714, 0.821], ["Ni", 5.037, 5.777, 0.868], ["Si", 0.818, 10.832, 0.904], ["Ni", 0.94, 5.828, 0.904], ["Ni", 7.117, 7.425, 1.261], ["Ni", 3.021, 7.479, 1.272], ["Si", 7.307, 2.387, 1.351], ["Si", 6.231, 9.554, 1.385], ["Si", 7.143, 5.033, 1.395], ["Ni", 1.773, 15.259, 1.697], ["Ni", 7.46, 0.033, 1.747], ["Si", 4.281, 3.734, 1.872], ["Si", 6.952, 13.244, 1.882], ["Ni", 5.251, 1.635, 1.892], ["Ni", 1.178, 1.708, 1.915], ["Si", 3.897, 14.582, 2.366], ["Si", 4.125, 11.936, 2.406], ["Si", 5.103, 7.439, 2.447], ["Ni", 4.214, 9.556, 2.604], ["Ni", 0.024, 9.508, 2.61], ["Ni", 2.06, 11.174, 2.928], ["Ni", 6.244, 11.216, 2.94], ["Si", 2.156, 6.177, 2.941], ["Si", 1.121, 13.302, 2.945], ["Ni", 6.326, 3.697, 3.074], ["Ni", 2.247, 3.798, 3.077], ["Si", 3.187, 1.668, 3.105], ["Si", 2.17, 8.818, 3.121], ["Ni", 4.289, 5.428, 3.377], ["Ni", 0.097, 5.384, 3.41], ["Si", 7.504, 7.516, 3.575], ["Si", 0.194, 3.013, 3.598], ["Si", 0.461, 0.357, 3.701], ["Ni", 3.169, 13.24, 4.131], ["Ni", -0.909, 13.315, 4.143], ["Si", 0.03, 11.196, 4.151], ["Si", 5.607, 1.648, 4.152], ["Ni", 5.145, 14.881, 4.341], ["Ni", 1.026, 14.942, 4.536], ["Si", 6.297, 5.366, 4.587], ["Si", 5.466, 9.914, 4.681], ["Si", 5.297, 12.537, 4.71], ["Ni", 5.496, 7.542, 4.71], ["Ni", 1.314, 7.491, 4.725], ["Si", 3.461, 4.096, 5.075], ["Si", 3.414, 6.734, 5.142], ["Ni", -0.702, 9.148, 5.225], ["Si", 2.456, 11.219, 5.245], ["Ni", 3.414, 9.092, 5.248], ["Ni", 7.652, 1.709, 5.255], ["Ni", 3.57, 1.762, 5.286], ["Ni", 1.36, 3.408, 5.613], ["Si", 3.112, 14.933, 5.679], ["Ni", 5.543, 3.315, 5.68], ["Si", 0.339, 5.441, 5.717], ["Si", 1.494, 1.201, 6.005], ["Si", 0.492, 13.618, 6.375], ["Ni", 4.535, 11.151, 6.397], ["Ni", 0.382, 11.289, 6.417], ["Si", 1.419, 9.194, 6.457], ["Si", 5.778, 15.058, 6.574], ["Ni", 6.604, 12.833, 6.612], ["Ni", 2.452, 5.38, 6.721], ["Ni", 6.549, 5.386, 6.822], ["Ni", 2.669, 12.842, 6.837], ["Si", 6.807, 7.737, 6.87], ["Si", 7.562, 3.254, 6.873], ["Ni", 4.666, 7.042, 7.034], ["Si", 6.593, 10.391, 7.082], ["Ni", 0.752, 7.145, 7.123], ["Si", 4.583, 1.84, 7.262], ["Si", 4.461, 4.447, 7.419], ["Si", 4.126, 9.249, 7.76], ["Ni", 3.815, 15.039, 7.831], ["O", 0.691, 14.58, 7.911], ["Si", 4.762, 12.798, 7.993], ["Si", 1.826, 3.598, 8.075], ["Si", 0.999, 0.563, 8.219], ["Si", 2.911, 6.843, 8.343], ["Si", 1.253, 11.034, 8.483], ["Ni", 6.047, 14.434, 8.769], ["Ni", -0.832, 11.726, 8.815], ["Si", 2.058, 14.04, 8.831], ["Ni", 3.422, 11.248, 8.833], ["Ni", 2.084, 8.921, 8.835], ["Ni", 6.168, 8.78, 8.846], ["Si", 7.232, 4.85, 8.929], ["Ni", -0.174, 2.763, 9.02], ["Ni", 3.763, 2.869, 9.033], ["Si", 0.008, 7.896, 9.044], ["Si", 6.319, 1.392, 9.051], ["Ni", 1.062, 5.681, 9.113], ["Ni", 5.161, 5.711, 9.132], ["Ni", 4.477, 0.52, 10.199], ["Ni", 5.445, 12.555, 10.281], ["Ni", 1.357, 12.502, 10.293], ["Ni", 0.197, 9.765, 10.329], ["Ni", 0.339, 0.585, 10.374], ["Ni", 4.259, 9.516, 10.375], ["Si", -0.683, 13.53, 10.379], ["Ni", 5.917, 3.519, 10.389], ["Si", 2.437, 1.47, 10.438], ["Si", 6.332, 10.493, 10.46], ["Ni", 1.733, 3.656, 10.467], ["Ni", 7.21, 6.573, 10.497], ["Ni", 3.035, 6.674, 10.548], ["Si", 5.165, 7.475, 10.627], ["Si", 3.856, 4.523, 10.637], ["Si", 4.979, 14.822, 10.902], ["Si", 3.445, 11.691, 11.058], ["Si", 2.191, 8.785, 11.159], ["Si", 7.922, 2.667, 11.278], ["Si", 0.971, 5.739, 11.318], ["Si", 2.425, 14.07, 11.658], ["Si", 5.395, 1.852, 11.831], ["Si", -0.139, 8.06, 11.957], ["Si", 6.79, 4.911, 11.982], ["Si", 1.129, 11.018, 11.986], ["Si", 6.486, 12.273, 12.391], ["Si", 1.194, 0.06, 12.428], ["Si", 5.221, 9.227, 12.516], ["Si", 2.611, 3.124, 12.536], ["Ni", 0.346, 13.179, 12.574], ["Ni", 4.434, 13.216, 12.577], ["Ni", 3.323, 0.92, 12.582], ["Si", 3.972, 6.215, 12.638], ["Ni", 7.37, 0.906, 12.67], ["Ni", -0.945, 10.13, 12.676], ["Ni", 4.727, 4.023, 12.733], ["Ni", 3.169, 10.126, 12.759], ["Ni", 6.088, 7.107, 12.772], ["Ni", 1.895, 7.177, 12.821], ["Ni", 0.563, 4.071, 12.83], ["Ni", 6.636, 14.045, 13.994], ["Ni", 2.457, 14.088, 14.0], ["Ni", 1.262, 1.837, 14.044], ["Ni", 5.327, 11.012, 14.086], ["Ni", 5.345, 1.852, 14.095], ["Ni", 2.661, 4.961, 14.152], ["Ni", 4.032, 8.009, 14.187], ["Si", 4.578, 14.964, 14.2], ["Ni", 1.14, 11.029, 14.209], ["Ni", 6.74, 4.956, 14.219], ["Si", 3.262, 11.941, 14.236], ["Ni", -0.155, 8.036, 14.237], ["Si", 7.46, 2.748, 14.25], ["Si", 0.598, 5.87, 14.373], ["Si", 1.975, 8.9, 14.431], ["Si", 0.398, 13.177, 14.836], ["Si", 3.271, 0.933, 14.847], ["Si", -0.919, 10.146, 14.958], ["Si", 4.673, 4.026, 14.98], ["Si", 6.058, 7.11, 15.027]], "upper_crystal": {"fills_the_heights_above_A": 15.29, "vectors_A": [[-1.3541, -3.0589, 0.0], [6.9116, -3.0589, 0.0], [-3.16, 1.3985, 3.7652]], "atoms_A": [["Ni", -1.342, 17.646, 16.432], ["Ni", 1.388, 14.608, 16.49], ["Ni", 2.51, 14.112, 14.147], ["Ni", -0.221, 17.149, 14.089], ["Si", 1.47, 16.401, 18.068], ["Si", -0.633, 15.503, 15.649], ["Si", -0.303, 15.357, 12.512], ["Si", 1.8, 16.255, 14.93]]}}, "notes_on_the_results": {"doubts": ["Atoms in the middle between the two boundaries lie up to 0.2 Å from the crystal's sites, so the junction is strained where it meets the perfect crystals, and a longer cell may give other values.", "In r²SCAN, PBEsol and LAK: a crystal's potential in the slab strays from its bulk's by over 0.15 eV somewhere, so the slab may be too short."]}, "run_times": ["relaxations of the guest in the boundary's holes, on the learned potential PET-MAD (322 atoms): 2,312 s on 32 vCPUs (AMD EPYC).", "r²SCAN relaxation of the boundary with its guest, in our DFT code (322 atoms): 242 s on 16 vCPUs (AMD EPYC 9R45).", "r²SCAN single points of the grains' perfect crystals, in our DFT code (8 atoms): 9 s on one H200.", "r²SCAN relaxation of the clean boundary, in our DFT code (320 atoms): 12 s on one H200.", "relaxations of the guest in the perfect crystal's holes, on the learned potential PET-MAD (145 atoms): 214 s on 32 vCPUs (AMD EPYC).", "r²SCAN relaxation of the guest in the perfect crystal, in our DFT code, 3 runs (145 atoms): 10 to 13 s each on one H200.", "r²SCAN relaxation of the guest in the perfect crystal, in our DFT code (145 atoms): 12 s on one H100.", "r²SCAN single point of the perfect supercell, in our DFT code, 2 runs (144 atoms): 12 to 39 s each on one H200.", "r²SCAN single point of the guest in the perfect crystal, in our DFT code (145 atoms): 78 s on one H200.", "r²SCAN single point of the guest in the perfect crystal, in our DFT code, 3 runs (145 atoms): 72 to 86 s each on one H100.", "PBEsol relaxation of the bulk, in our DFT code (8 atoms): 23 s on 16 vCPUs (AMD EPYC).", "PBEsol single point of the guest in the perfect crystal, in our DFT code (145 atoms): 44 s on one H100.", "PBEsol single point of the perfect supercell, in our DFT code (144 atoms): 33 s on one H200.", "RPBE relaxation of the bulk, in our DFT code (8 atoms): 23 s on 16 vCPUs (AMD EPYC).", "RPBE single point of the guest in the perfect crystal, in our DFT code (145 atoms): 45 s on one H100.", "RPBE single point of the perfect supercell, in our DFT code (144 atoms): 41 s on one H200.", "r²SCAN single point of the bicrystal with its guests, in our DFT code (322 atoms): 3,613 s on 32 vCPUs (AMD EPYC 9755).", "r²SCAN single points of the grains' perfect crystals, in our DFT code (8 atoms): 22 s on one H100.", "PBEsol single point of the bicrystal with its guests, in our DFT code (322 atoms): 1,090 s on 32 vCPUs (AMD EPYC 9755).", "PBEsol single points of the grains' perfect crystals, in our DFT code (8 atoms): 15 s on one H100.", "RPBE single point of the bicrystal with its guests, in our DFT code, in which at least one calculation stopped for want of memory: 1,303 s on 32 vCPUs (AMD EPYC 9755).", "RPBE single point of the bicrystal with its guests, in our DFT code (322 atoms): 37 s on one H100.", "RPBE single points of the grains' perfect crystals, in our DFT code (8 atoms): 19 s on one H100.", "r²SCAN single point of the bicrystal, in our DFT code (320 atoms): 73 s on one H100.", "PBEsol single point of the bicrystal, in our DFT code (320 atoms): 36 s on one H100.", "RPBE single point of the bicrystal, in our DFT code (320 atoms): 36 s on one H100.", "r²SCAN transmission in our DFT code, 2 runs (481 to 482 atoms): 268 to 273 s each on one H100.", "PBEsol transmission in our DFT code, 2 runs (481 to 482 atoms): 293 to 295 s each on one H100.", "LAK transmission in our DFT code, 2 runs (481 to 482 atoms): 511 to 556 s each on one H100.", "r²SCAN relaxation of the boundary with its guests taken out again, in our DFT code (320 atoms): 590 s on 16 vCPUs (AMD EPYC)."]}